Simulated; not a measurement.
{"formula": "Sc2Zr4C3S3", "space_group": "C2/c", "property": "band gap", "method": {"name": "HSE06, without phonons or spin–orbit coupling", "program": "dft", "known_error": "In our tests HSE06 closed several narrow gaps, of up to 0.3 eV, and an optical one of 0.75 eV. A zero can also be false where the real crystal has a lower symmetry."}, "notes": ["The calculation keeps the crystal's symmetry, so it could miss a gap that needs orbitals or charges to order, or atoms to pair."], "values": {"band_gap_eV": 0.0}, "structure": {"cell": {"a": 10.288, "b": 5.941, "c": 12.586, "beta": 105.83}, "sites": [["Sc", "8f", 0.0469, 0.0818, 0.897], ["Zr", "8f", 0.1165, 0.4127, 0.1005], ["Zr", "8f", 0.2183, 0.4187, 0.3996], ["C", "4c", 0.25, 0.25, 0], ["C", "8f", 0.0842, 0.2526, 0.5], ["S", "4e", 0, 0.5861, 0.25], ["S", "8f", 0.1653, 0.082, 0.2503]], "relaxed_in": "r²SCAN", "starting_structure": "a calculated one from the Open Quantum Materials Database"}, "ground_state": {"method": "r²SCAN", "program": "dft", "energy_above_hull_meV_per_atom": 17, "band_gap_eV": 0.0, "magnetic_order": "none"}, "run_times": {"this_property": ["HSE06 single point with band energies (24 atoms, 50 k-points, bands at 11 k-points): 35 s on 16 vCPUs (AMD EPYC)."]}}